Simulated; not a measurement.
{"formula": "Rh3Zn2In2", "space_group": "C2/m", "property": "optical response and colour of a metal", "method": {"name": "r²SCAN", "program": "dft", "known_error": "In our tests on 21 metals, its reflectance near 633 nm missed the measured one by 4 percentage points in the median, but by 19 to 28 in copper, TiN and AuAl₂, and in an earlier test by 38 in VN."}, "notes": ["The spectrum is that of independent particles, without local fields or spin–orbit coupling. The free electrons' damping isn't calculated, but taken as 0.1 eV. The transitions between bands are smeared by 0.1 eV, and their lifetimes, which would smooth peaks and dips, are left out.", "A reflectance is a flat surface's at normal incidence, and the colour is that of its mirror reflection in daylight. They and ε are means over polarisations. The film is free-standing and has that mean ε, and the sunlight is AM1.5G. The sphere is far smaller than the wavelength, and a value for a range is a mean over photon energy.", "The lowest plasmon is taken as the first energy at which ε₁ rises through zero with an ε₂ under 2, or under 5 if that zero is sharp. The strongest peak of energy loss can lie far higher. Over 8 eV ε₁ often grazes zero, so the plasmon can be many eV wide, and another zero could have counted. Its energy hasn't been tested against measurement."], "structure": {"cell": {"a": 7.714, "b": 4.449, "c": 7.537, "beta": 120.19}, "sites": [["Rh", "2a", 0, 0, 0], ["Rh", "4i", 0.4713, 0, 0.2732], ["Zn", "4i", 0.1962, 0, 0.3932], ["In", "4i", 0.2533, 0, 0.8421]], "relaxed_in": "r²SCAN", "starting_structure": "a calculated one from the Alexandria database"}, "values": {"unscreened_plasma_energy_of_free_electrons_eV": 5.1, "least_unscreened_plasma_energy_over_polarisations_eV": 3.95, "polarisation_of_plasmon_and_onset": "in the direction in which the crystal conducts best", "lowest_plasmon_eV": 13.46, "interband_onset_eV": null, "reflectance_percent": {"450 nm": 45, "550 nm": 51, "633 nm": 56, "650 nm": 57}, "permittivity_at_633_nm": {"ε1": -4.9, "ε2": 17}, "interband_ε2": {"0.5 eV": 35, "0.75 eV": 25, "1 eV": 22, "1.25 eV": 20, "1.5 eV": 19, "2 eV": 16, "3 eV": 9.8, "5 eV": 9.2}, "plasmonic_quality_−ε1/ε2_at_633_nm": 0.29, "colour_CIELAB": {"L*": 77, "a*": 1, "b*": 7, "C*": 7}, "sunlight_absorbed_by_an_opaque_piece_percent": 42, "daylight_through_a_10_nm_film_percent": 31, "width_of_hyperbolic_range_eV": 0.0, "absorption_of_a_small_sphere_in_water_um2_per_um3": {"400 to 700 nm": 21, "700 to 1350 nm": 6.6}, "mean_interband_ε2_from_800_to_2500_nm": 23}, "ground_state": {"method": "r²SCAN", "program": "dft", "energy_above_hull_meV_per_atom": 102, "magnetic_order": "none"}, "notes_on_the_results": {"notes": ["The free electrons' plasma energy is 5.10 eV (5.8 along b, 5.4 at 7° from a and 3.9 nearly perpendicular to the ab plane). The plasmon is given for light polarised in the direction in which the crystal conducts best. That polarisation's ε₁ first rises through zero at 3.12 eV, but with an ε₂ of 8.9 that is too damped to count as a plasmon. The lowest zero that is sharp, or has little loss, is the plasmon at 13.46 eV.", "Up to 8 eV, the mean ε₂ of the transitions between bands has a local peak of 9.3 at 5.0 eV. For light polarised in the direction in which the crystal conducts best, the ε₂ of the transitions between bands is already over 1 at 0.3 eV, the lowest energy that is looked at, so no onset is given. A clear window, in which it stays under 1 just above the plasmon, is looked for only where the plasmon lies under 5 eV.", "At 633 nm, by axis, ε is −8.3 + 20i at 43° from a, −5.8 + 17i along b and −0.52 + 13i at 13° from c. Depending on the polarisation, the reflectance runs from 48 to 63%, a contrast of 15 points.", "Between 0.5 and 5 eV, a small sphere of it in water absorbs with its most prominent peak at 4.04 eV, where its cross-section for each volume is 42 μm² per μm³ and ε is −0.04 + 7.1i for the polarisation that absorbs most. The sphere's plasmon needs ε₁ near −3.5 and a small ε₂.", "From 2.02 eV to 4.06 eV, ε₁ is negative for one polarisation and positive for another, and that is the widest of several such stretches. But to count as hyperbolic it has to be larger in size than ε₂ in both, and no such range is 0.05 eV wide. Within that stretch it comes nearest at 2.20 eV, where ε is −5.8 + 15i at 42° from a and 1.9 + 13i at 12° from c."]}, "run_times": {"this_property": ["r²SCAN single point with independent-particle optics (7 atoms, 576 k-points, 288-point k-mesh for the optics, 102 bands, k·p interpolation between the k-points): 2.0 min on 4 vCPUs (Intel Xeon)."]}}